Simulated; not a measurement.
{"formula": "Fe14CoZn", "space_group": "Cmmm", "property": "relaxed structure and formation energy", "method": {"name": "r²SCAN", "program": "dft", "known_error": "On magnetic metals in our tests, it missed measured formation enthalpies by 0.08 eV per atom and volumes by 2% on average. Its competing phases and elements may have used any of our builds. Put on one zero, their energies agreed within 0.13 meV per atom in nine of ten, but about one magnetic run in fifty ended in another state."}, "notes": ["A learned potential took the relaxation's first steps, and DFT finished it. No distortion of lower symmetry was looked for, except any that an order of spins or orbitals brings, so the crystal may be unstable against one.", "The hull is built from a list of measured and predicted phases of these elements, in the same method. Most of those were relaxed by a learned potential and then loosely by DFT, which in a few left the potential's cell as it was.", "In our tests the cohesive energies of 22 transition metals missed by 0.4 eV per atom on average, and a compound carries its elements' errors in proportion.", "The states at the Fermi level are averaged over about 0.1 eV.", "A label such as Fe1 counts that element's sites, in the structure's order.", "Our list of phases has no other structure of this formula, so none was compared.", "r²SCAN puts the magnetic metals Cr, Fe and Co too low in energy beside many of their compounds, so one that has been made can seem unstable, most of all where that element is among its competing phases. In our tests, the formation energies of CoSb, Co₂P, Zr₂Co, HfCo₂, FeGe, FeSi and Cr₃Si lay about 0.1 to 0.2 eV per atom above measured ones, but those of Pt's alloys with Cr or Fe (CrPt₃, FePt, FePt₃ and Fe₃Pt) lay about as far below.", "r²SCAN can give a metal moments that are too large, or that the real one lacks, and can choose the wrong order."], "structure": {"cell": {"a": 5.758, "b": 8.088, "c": 8.069}, "sites": [["Fe", "2a", 0, 0, 0], ["Fe", "2b", 0.5, 0, 0], ["Fe", "4e", 0.25, 0.25, 0], ["Fe", "4f", 0.25, 0.25, 0.5], ["Fe", "8n", 0, 0.2475, 0.2496], ["Fe", "8o", 0.256, 0, 0.2499], ["Co", "2c", 0.5, 0, 0.5], ["Zn", "2d", 0, 0, 0.5]], "relaxed_in": "r²SCAN", "before_relaxation": {"source": "a calculated one from the Alexandria database", "space_group": "Cmmm", "cell": {"a": 5.706, "b": 8.062, "c": 8.08}, "sites": [["Fe", "2a", 0, 0, 0], ["Fe", "2b", 0.5, 0, 0], ["Fe", "4e", 0.25, 0.25, 0], ["Fe", "4f", 0.25, 0.25, 0.5], ["Fe", "8n", 0, 0.2481, 0.2503], ["Fe", "8o", 0.2541, 0, 0.2477], ["Co", "2c", 0.5, 0, 0.5], ["Zn", "2d", 0, 0, 0.5]]}}, "values": {"formation_energy_eV_per_atom": -0.028, "energy_above_hull_meV_per_atom": 9, "cohesive_energy_eV_per_atom": 4.5, "band_gap_eV": 0.0, "states_at_fermi_level_per_eV_per_atom": 0.54, "unenhanced_sommerfeld_coefficient_mJ_per_K2_per_mol_of_atoms": 1.28, "density_g_per_cm3": 8.01, "volume_Å3_per_atom": 11.74, "magnetic_order": "ferromagnetic", "kind_of_order_is_decided_in_this_method": true, "net_moment_μB_per_formula_unit": 38.45, "dimensions_of_bonding": 3, "is_polar": false, "nearest_neighbours_Å": {"Fe–Co": 2.46, "Fe–Fe": 2.46, "Fe–Zn": 2.48}, "neighbours": {"Fe1, Fe2 and Fe3": "14 Fe (8 at 2.46 to 2.50 and 6 at 2.84 to 2.88 Å)", "Fe4": "10 Fe (4 at 2.48, 4 at 2.86 and 2 at 2.88 Å), 2 Zn at 2.48 Å and 2 Co at 2.48 Å", "Fe5": "12 Fe (8 at 2.48 to 2.49 and 4 at 2.84 to 2.88 Å), 1 Zn at 2.84 Å and 1 Co at 2.87 Å", "Fe6": "11 Fe (6 at 2.46 to 2.50 and 5 at 2.81 to 2.86 Å), 1 Co at 2.46 Å and 1 Zn at 2.50 Å", "Co": "12 Fe (4 at 2.46, 4 at 2.48 and 4 at 2.87 Å) and 2 Zn at 2.88 Å", "Zn": "12 Fe (4 at 2.48, 4 at 2.50 and 4 at 2.84 Å) and 2 Co at 2.88 Å"}, "lowest_mixture_of_other_formulas": [{"formula": "Fe", "share_of_atoms": 0.597}, {"formula": "Fe4Co", "space_group": "I4/mmm", "share_of_atoms": 0.312, "formation_energy_eV_per_atom": -0.109, "structure_is_from": "Alexandria"}, {"formula": "Fe4Zn9", "space_group": "I-43m", "share_of_atoms": 0.09, "formation_energy_eV_per_atom": -0.031, "structure_is_from": "the Materials Project"}], "energy_above_that_mixture_meV_per_atom": 9}, "notes_on_the_results": {"notes": ["The formation energy is relative to ferromagnetic bcc Fe, ferromagnetic fcc Co (lower in r²SCAN than its usual form) and hcp Zn."]}, "run_times": {"relaxation_and_ground_state": ["The learned potential PET-OMat, first guess at the structure, which DFT may not use (16 atoms): 11 s on 4 vCPUs (AMD EPYC).", "r²SCAN single point, 2 runs (16 atoms): 25 s (256 k-points, light settings) and 31 s (48 k-points, spin-polarised) on 4 vCPUs (Intel Xeon).", "r²SCAN single point, 51 runs (spin-polarised): from 8 s to 3.1 min (both of those: 16 atoms, 256 k-points, light settings) on 16 vCPUs, summing to 26 min.", "r²SCAN relaxation, 6 runs (16 atoms, spin-polarised): from 30 s (216 k-points, 4 steps) to 5.3 min (240 k-points, 16 steps) on 16 vCPUs (Intel Xeon), summing to 16 min.", "r²SCAN single point (16 atoms, 256 k-points, spin-polarised, light settings): 51 s on 16 vCPUs (Intel Xeon).", "r²SCAN single point with band energies (16 atoms, 1,152 k-points, bands at 193 k-points, spin-polarised): 55 s on 16 vCPUs (AMD EPYC).", "Together these used 12 vCPU-hours."]}}